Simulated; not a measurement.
{"formula": "La2YAl2", "space_group": "P4/mbm", "property": "Bader charges", "method": {"name": "r²SCAN, with Bader's analysis of the density", "program": "our DFT code", "known_error": "In our tests on over 100 crystals, our DFT code's and VASP's mean charges of an element differed by 0.01 e in the median, and by about 0.3 e at most, in perchlorates, where our DFT code's match a calculation with all the electrons."}, "notes": ["A Bader charge is not an oxidation state: in a salt it's usually smaller, and in an alloy it also counts how the atoms share the space.", "Our own script averages the atoms' charges, and gives any maximum of the density on a bond between two like atoms of a non-metal or metalloid to those atoms.", "Electrons between the atoms, as in an electride, count as an atom's unless the density has a maximum there."], "values": {"mean_charges_e": {"La": 1.1, "Y": 0.9, "Al": -1.55}, "mean_basin_volumes_Å3": {"La": 28.1, "Y": 27.1, "Al": 34.4}}, "structure": {"cell": {"a": 8.015, "c": 4.734}, "sites": [["La", "4g", 0.1734, 0.6734, 0], ["Y", "2b", 0, 0, 0.5], ["Al", "4h", 0.3821, 0.8821, 0.5]], "relaxed_in": "r²SCAN", "starting_structure": "a calculated one from the Alexandria database"}, "ground_state": {"method": "r²SCAN", "program": "our DFT code", "energy_above_hull_meV_per_atom": 61, "magnetic_order": "none"}, "notes_on_the_results": {"notes": ["The remaining notes are on the crystal's structure and ground state.", "Another structure of this formula, one from Alexandria in space group Immm, lies 18 meV per atom below the crystal."]}, "run_times": {"this_property": ["Our DFT code, r²SCAN single point with Bader charges (10 atoms, 300 k-points): 30 s on 4 vCPUs (Intel Xeon)."]}}